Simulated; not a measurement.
{"formula": "Ag4In", "space_group": "I4/m", "property": "optical response and colour of a metal", "method": {"name": "r²SCAN", "program": "dft", "known_error": "In our tests on 21 metals, its reflectance near 633 nm missed the measured one by 4 percentage points in the median, but by 19 to 28 in copper, TiN and AuAl₂, and in an earlier test by 38 in VN."}, "notes": ["The spectrum is that of independent particles, without local fields or spin–orbit coupling. The free electrons' damping isn't calculated, but taken as 0.1 eV. The transitions between bands are smeared by 0.1 eV, and their lifetimes, which would smooth peaks and dips, are left out.", "A reflectance is a flat surface's at normal incidence, and the colour is that of its mirror reflection in daylight. They and ε are means over polarisations. The film is free-standing and has that mean ε, and the sunlight is AM1.5G. The sphere is far smaller than the wavelength, and a value for a range is a mean over photon energy.", "r²SCAN puts the filled d bands of Ag too high, so any transitions from them begin too low, in a true metal by some tenths of an eV.", "The lowest plasmon is taken as the first energy at which ε₁ rises through zero with an ε₂ under 2, or under 5 if that zero is sharp."], "values": {"unscreened_plasma_energy_of_free_electrons_eV": 8.38, "polarisation_of_plasmon_and_onset": "none, as they are those of the mean ε", "lowest_plasmon_eV": null, "interband_onset_eV": null, "reflectance_percent": {"450 nm": 67, "550 nm": 70, "633 nm": 80, "650 nm": 83}, "permittivity_at_633_nm": {"ε1": -14, "ε2": 6.9}, "interband_ε2": {"0.5 eV": 68, "0.75 eV": 39, "1 eV": 14, "1.25 eV": 7.0, "1.5 eV": 4.7, "2 eV": 6.4, "3 eV": 5.7, "5 eV": 2.9}, "plasmonic_quality_−ε1/ε2_at_633_nm": 2.0, "colour_CIELAB": {"L*": 88, "a*": 4, "b*": 4, "C*": 5}, "sunlight_absorbed_by_an_opaque_piece_percent": 17, "daylight_through_a_10_nm_film_percent": 37, "width_of_hyperbolic_range_eV": 0.0, "absorption_of_a_small_sphere_in_water_um2_per_um3": {"400 to 700 nm": 21, "700 to 1350 nm": 1.2}, "mean_interband_ε2_from_800_to_2500_nm": 23}, "structure": {"cell": {"a": 6.597, "c": 4.168}, "sites": [["Ag", "8h", 0.1969, 0.3988, 0], ["In", "2a", 0, 0, 0]], "relaxed_in": "r²SCAN", "starting_structure": "a calculated one from the Alexandria database"}, "ground_state": {"method": "r²SCAN", "program": "dft", "energy_above_hull_meV_per_atom": 2, "magnetic_order": "none"}, "notes_on_the_results": {"notes": ["The mean ε₁ first rises through zero at 7.38 eV, but with an ε₂ of 2.3 that is too damped to count as a plasmon. With such a loss a zero counts only if its width is under a fifth of its energy, and this one's width is more than that energy. The mean ε has no plasmon up to 22 eV.", "Up to 8 eV, the mean ε₂ of the transitions between bands has a local peak of 8.1 at 2.4 eV. It is already over 1 at 0.3 eV, the lowest energy that is looked at, so no onset is given.", "Between 0.5 and 5 eV, a small sphere of it in water absorbs with its most prominent peak at 4.84 eV, where its cross-section for each volume is 128 μm² per μm³ and ε is −2.0 + 3.1i for the polarisation that absorbs most. The sphere's plasmon needs ε₁ near −3.5 and a small ε₂.", "From 7.29 eV to 7.40 eV, ε₁ is negative for one polarisation and positive for another. But to count as hyperbolic it has to be larger in size than ε₂ in both, and no such range is 0.05 eV wide. Within that stretch it comes nearest at 7.36 eV, where ε is −0.02 + 2.3i across c and 0.01 + 2.3i along c."]}, "run_times": {"this_property": ["r²SCAN single point with independent-particle optics (5 atoms, 768 k-points, 28 empty bands): 17 min on 4 vCPUs (AMD EPYC)."]}}